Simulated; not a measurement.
{"material": "amorphous Ge₃₆Sb₃₄Te₃₀", "nominal_atomic_percent": {"Ge": 36.0, "Sb": 34.0, "Te": 30.0}, "how_its_cells_were_made": "A learned potential (a NEP) cooled 6 melts of about 100 atoms (starting temperature 1200 K) at 0.7 K/ps, under 0.3 GPa, and another, PET-MAD, annealed them. VASP, in r²SCAN+rVV10 without spin, then relaxed each glass's atoms and volume at 0 K. The melts were cooled under a load, which was chosen to bring six trial glasses near their measured densities. So fast a quench leaves more disorder than a real glass has, and the composition may really crystallise or unmix.", "cells": 6, "density": {"method": "The volume that VASP's r²SCAN+rVV10 gave after the learned potential's quench.", "known_error": "It was about 4% under the measured density in 32 chalcogenide glasses and films.", "g_per_cm3": 5.75}, "thermal_conductivity": {"method": "Calculated by the harmonic theory of Allen and Feldman, in r²SCAN+rVV10 without spin, by our plane-wave PAW DFT code. That relaxed each cell's atoms again at its volume, to 0.003 eV/Å, and found its force constants by perturbation theory, at 300 eV and Γ. They were interpolated to 4×4×4 wavevectors. The long-ranged forces of the Born charges are left out in every cell, where the filled and empty levels at that k-point, which may be a defect's, lie within 0.5 eV, and the levels there are smeared by 0.05 eV. A mode's diffusivity sums its couplings to the others by the heat flux, and we gave that sum's delta function a Gaussian's standard deviation of 0.33 to 0.35 meV, which is four spacings of the lower half of the modes. The modes have Bose–Einstein statistics, and the structure is frozen at every temperature. Anharmonicity, the long free paths of sound waves, any electrons' heat and a film's interfaces are left out.", "known_error": "It usually reads low, and it failed its check on changes. For about 35 chalcogenide glasses and films at room temperature, it gave a median of about 0.75 of the measured value, and 0.6 to 1.15 for eight in ten. Most bulk selenides read about 0.7, as did Ge₂Sb₂Te₅, the best-measured film, while one laboratory's films and two Te-rich glasses mostly read high. It followed the changes among bulk Ge–Ga–Se glasses, but among like tellurides it did worse than assuming none. Other temperatures are unchecked, and many such glasses soften or crystallise below 600 K.", "numerical_tests": "In tests on about ten chalcogenide cells, another k-point moved the value at 300 K by up to 4%, and the recommended 500 eV by about 1% at most. Leaving out the Born charges' forces lowered it by 2 to 6%. VASP's force constants, with our own sum, gave 7% more in one cell. Twice the atoms moved GeSe₂'s by −1 ± 3%.", "at_300_k_w_per_m_k": 0.17, "its_standard_error_over_the_cells": 0.006, "by_cell_at_300_k_w_per_m_k": {"1": 0.171, "2": 0.147, "3": 0.176, "4": 0.182, "5": 0.158, "6": 0.186}, "thermal_diffusivity_at_300_k_mm2_per_s": 0.13, "by_temperature_w_per_m_k": {"100 K": 0.158, "150 K": 0.165, "200 K": 0.168, "250 K": 0.169, "300 K": 0.17, "400 K": 0.171, "500 K": 0.171, "600 K": 0.171}}, "minimum_thermal_conductivity": {"method": "Cahill and Pohl's formula, for comparison, with the speeds of sound from Voigt's averages of VASP's r²SCAN+rVV10 elastic constants. For those a learned potential proposed how the ions follow a strain.", "known_error": "It reads high. For about 35 chalcogenides, the value at 300 K was a median 1.3 times the measured one, and 1.1 to 2.1 for eight in ten. Such cells' Young's moduli average about 14% under the measured ones, so the speeds are probably a little low.", "longitudinal_and_transverse_speeds_km_per_s": [2.74, 1.55], "at_300_k_w_per_m_k": 0.33, "at_high_temperature_w_per_m_k": 0.33}, "thermodynamics": {"method": "Our harmonic sums over the same r²SCAN+rVV10 modes of our DFT code, at constant volume.", "known_error": "They weren't checked against measurements. They leave out anharmonicity, expansion, the glass transition and the configurational entropy.", "heat_capacity_j_per_g_k": {"100 K": 0.182, "150 K": 0.208, "200 K": 0.219, "250 K": 0.225, "300 K": 0.228, "400 K": 0.231, "500 K": 0.233, "600 K": 0.234}, "vibrational_entropy_at_300_k_j_per_k_and_mole_of_atoms": 44.9, "zero_point_energy_mev_per_atom": 21.6}, "vibrations": {"method": "Our sums over the same harmonic r²SCAN+rVV10 modes and Allen–Feldman diffusivities of our DFT code, with the cells pooled. A participation ratio is 1 where all atoms share a mode's energy equally.", "known_error": "They weren't checked against measurements. In four cells of various glasses, VASP's wavenumbers agreed within about 5 cm⁻¹ (root mean square). So small a cell describes the lowest band poorly, and overstates a localised mode's participation ratio.", "columns": ["per cent of the modes", "their mean diffusivity in mm²/s", "per cent of the conductivity at 300 K", "their mean participation ratio at Γ"], "by_wavenumber_per_cm": {"0 to 20": [1.7, 0.648, 8.9, 0.34], "20 to 40": [9.3, 0.321, 23.8, 0.44], "40 to 60": [14.8, 0.23, 27.1, 0.48], "60 to 80": [14.5, 0.175, 20.2, 0.49], "80 to 100": [9.0, 0.113, 8.0, 0.36], "100 to 120": [5.9, 0.068, 3.1, 0.24], "120 to 140": [7.0, 0.05, 2.7, 0.23], "140 to 160": [9.5, 0.04, 2.9, 0.2], "160 to 180": [8.2, 0.025, 1.6, 0.16], "180 to 200": [6.0, 0.017, 0.8, 0.1], "200 to 220": [5.9, 0.012, 0.5, 0.09], "220 to 240": [4.0, 0.009, 0.3, 0.07], "240 to 260": [2.2, 0.004, 0.1, 0.05], "260 to 280": [1.6, 0.003, 0.0, 0.04], "280 to 300": [0.3, 0.001, 0.0, 0.04]}}, "run_times": ["r²SCAN+rVV10 relaxation, perturbation theory and Allen–Feldman sums in our DFT code, 6 runs (100 atoms): 823 to 1,336 s each on 16 vCPUs (AMD EPYC)."]}